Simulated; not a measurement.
{"formula": "CsNa2TaO4", "space_group": "I-42m", "property": "effective masses", "method": {"name": "r²SCAN without spin–orbit coupling or phonons, as the bare bands' conductivity masses, averaged over each edge's carriers at 300 K", "program": "The DFT code and BoltzTraP2 26.3.1", "known_error": "In our tests against HSE06 with spin–orbit coupling, r²SCAN's mean masses were 8% off for the electrons of 12 semiconductors and 13% off for the holes of nine, which were mostly too light."}, "notes": ["A carrier's mass is the harmonic mean over directions.", "The distance to the next band is the least at one k-point, among the states within 0.1 eV of the edge.", "Spin–orbit coupling on its heavy atoms can change the masses markedly.", "Coordinates of k are in the reciprocal axes of the conventional cell.", "The remaining notes are on the crystal's structure and ground state.", "In a wide-gap oxide of Ti, V, Nb, Ta, Mo or W, the gap in r²SCAN is typically 0 to 15% below the measured edge of absorption, by our tests."], "caution": "Some of these results are doubtful; see the notes after them.", "values": {"electron_mass_mₑ": 0.55, "electron_masses_by_direction_mₑ": {"in the ab plane": 0.54, "along c": 0.59}, "electron_density_of_states_mass_mₑ": 0.55, "effective_density_of_conduction_states_at_300_K_per_cm3": 1e+19, "conduction_bottom_at": "Γ", "distance_to_the_next_conduction_band_eV": 2.18, "hole_mass_mₑ": 2.8, "hole_masses_by_direction_mₑ": {"in the ab plane": 2.3, "along c": 4.7}, "hole_density_of_states_mass_mₑ": 9.9, "effective_density_of_valence_states_at_300_K_per_cm3": 7.8e+20, "valence_top_at": "zone-boundary point k = (0.5, 0.5, 0)", "distance_to_the_next_valence_band_eV": 0.0}, "structure": {"cell": {"a": 6.009, "c": 7.949}, "sites": [["Cs", "2a", 0, 0, 0], ["Na", "4d", 0, 0.5, 0.25], ["Ta", "2b", 0, 0, 0.5], ["O", "8i", 0.177, 0.177, 0.3626]], "relaxed_in": "r²SCAN", "starting_structure": "a calculated one from the Alexandria database"}, "ground_state": {"method": "r²SCAN", "program": "dft", "energy_above_hull_meV_per_atom": 59, "magnetic_order": "none"}, "notes_on_the_results": {"notes": ["With spin–orbit coupling the valence top is at Γ, so the holes' masses may differ from these."]}, "run_times": {"this_property": ["r²SCAN single point with band energies, 2 runs (8 atoms, 75 k-points): 4 s (bands at 1 k-point) and 9 s (bands at 40 k-points) on 4 vCPUs (Intel Xeon).", "r²SCAN single point with band energies, 4 runs (8 atoms, 75 k-points): from 9 s (bands at 249 k-points) to 16 s (bands at 320 k-points) on 16 vCPUs (Intel Xeon), summing to 47 s.", "BoltzTraP2, band interpolation and Boltzmann transport (8 atoms, 5 bands, 486 irreducible k-points): 6 s on 4 vCPUs (Intel Xeon).", "Together these used 14 vCPU-minutes."]}}